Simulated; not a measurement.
{"formula": "Bi7O5F11", "space_group": "C2", "property": "relaxed structure and ground state", "method": {"name": "PBE+D3", "program": "dft", "in_general": "The crystal is relaxed with density functional theory in a plane-wave PAW code, using PBE+D3, with spin. That is PBE, a GGA functional, with the D3(BJ) correction for dispersion forces. DFT starts from a learned potential's guess (PET-MAD or PET-OMat) where that lies near the starting structure, and from the starting structure too where the guess goes far. A few collinear magnetic orders are tried wherever a moment survives, and the relaxation keeps the starting symmetry unless such an order lowers it. All this is at 0 K, for perfectly ordered crystals, without zero-point energy, spin–orbit coupling or a Hubbard U.", "caveats": ["Spin–orbit coupling, which is left out, may narrow this gap. In our tests on 266 insulators with bismuth, pooled over methods from PBE and r²SCAN to hybrids and G₀W₀, it took 0.45 eV off the gap in the median, and up to 1.7."]}, "structure": {"cell": {"a": 13.533, "b": 5.584, "c": 9.245, "beta": 95.9}, "sites": [["Bi", "2a", 0, 0, 0], ["Bi", "4c", 0.0693, 0.6049, 0.7121], ["Bi", "4c", 0.1266, 0.0207, 0.4218], ["Bi", "4c", 0.1932, 0.5929, 0.1388], ["O", "2b", 0, 0.8069, 0.5], ["O", "4c", 0.0591, 0.8214, 0.225], ["O", "4c", 0.1073, 0.7282, 0.9483], ["F", "2b", 0, 0.3011, 0.5], ["F", "4c", 0.0591, 0.3288, 0.2178], ["F", "4c", 0.1445, 0.9686, 0.6913], ["F", "4c", 0.1765, 0.2402, 0.9822], ["F", "4c", 0.1912, 0.6538, 0.465], ["F", "4c", 0.2478, 0.9637, 0.245]], "relaxed_in": "PBE+D3", "starting_structure": "a measured one from the Crystallography Open Database", "before_relaxation": {"space_group": "C2", "cell": {"a": 13.524, "b": 5.529, "c": 9.189, "beta": 96.17}, "sites": [["Bi", "2a", 0, 0, 0], ["Bi", "4c", 0.0689, 0.6034, 0.7129], ["Bi", "4c", 0.1258, 0.0182, 0.4208], ["Bi", "4c", 0.1939, 0.5904, 0.1396], ["O", "2b", 0, 0.7394, 0.5], ["O", "4c", 0.076, 0.8084, 0.23], ["O", "4c", 0.101, 0.7234, 0.958], ["F", "2b", 0, 0.3204, 0.5], ["F", "4c", 0.053, 0.3134, 0.215], ["F", "4c", 0.141, 0.9934, 0.703], ["F", "4c", 0.181, 0.2354, 0.983], ["F", "4c", 0.195, 0.6744, 0.446], ["F", "4c", 0.245, 0.9864, 0.233]]}}, "values": {"volume_Å3_per_atom": 15.11, "density_g_per_cm3": 8.37, "formation_energy_eV_per_atom": -2.086, "band_gap_eV": 3.95, "least_direct_gap_eV": 3.97, "magnetic_order": "none"}, "measured": ["Measured at 293 K: a = 13.524 Å, b = 5.529 Å, c = 9.189 Å and β = 96.17° (European Journal of Solid State and Inorganic Chemistry 31, 943, 1994; COD 6000685). The relaxed volume is 1.7% larger. In the measured cell, the relaxed fractional coordinates put the farthest atom 0.37 Å from its measured place. One F atom's nearest neighbours in the measured crystal include O at 2.32 Å, and in the relaxed one those two lie 2.82 Å apart."], "notes_on_the_results": {"notes": ["Relaxed Bi₇O₅F₁₁: space group C2, 23 atoms in the primitive cell, 15.11 Å³ per atom, 8.37 g/cm³", "Neighbours: Bi1 has 4 O (2 at 2.19 and 2 at 2.37 Å) and 4 F (2 at 2.76 and 2 at 2.78 Å). Bi2 has 3 O (1 at 2.24, 1 at 2.30 and 1 at 2.37 Å) and 4 F at 2.29 to 2.69 Å [1 more F at 2.97 Å]. Bi3 has 2 O at 2.24 and 2.27 Å and 6 F at 2.25 to 2.68 Å. Bi4 has 2 O at 2.15 and 2.42 Å and 5 F at 2.33 to 2.66 Å [1 more F at 3.04 Å]. O1 and O2 have 4 Bi at 2.24 to 2.42 Å. O3 has 3 Bi (1 at 2.15, 1 at 2.19 and 1 at 2.30 Å). F1 and F2 have 4 Bi at 2.46 to 2.78 Å. F3 and F6 have 3 Bi at 2.29 to 2.66 Å. F4 has 3 Bi (1 at 2.33, 1 at 2.44 and 1 at 2.76 Å, the nearest two 123° apart). F5 has 2 Bi at 2.25 and 2.68 Å (130° apart). The shortest Bi–Bi distance is 3.60 Å.", "DFT ends in this structure both from the starting structure and from a learned potential's guess.", "Formation energy: −2.086 eV per atom, from rhombohedral Bi (space group R-3m), O₂ molecules and F₂ molecules.", "Magnetism: no moments survive from a start with parallel spins.", "Band gap (PBE+D3): 3.95 eV, indirect, from a point near k = (0, 0.33, 0.5) to the zone-boundary point k = (1, 0, 0). The least direct gap is 3.97 eV, at the zone-boundary point k = (0, 0, 0.5). Spin–orbit coupling, which is left out, may narrow this gap. In our tests on 266 insulators with bismuth, pooled over methods from PBE and r²SCAN to hybrids and G₀W₀, it took 0.45 eV off the gap in the median, and up to 1.7. Here k is in the reciprocal axes of the conventional cell."]}, "run_times": {"this_calculation": ["The learned potential PET-MAD, first guess at the structure, which DFT may not use (23 atoms): 12 s on 4 vCPUs (AMD EPYC).", "PBE+D3 single point, 3 runs (23 atoms): from 21 s (30 k-points, spin-polarised) to 29 s (108 k-points) on 4 vCPUs (AMD EPYC), summing to 72 s.", "PBE+D3 relaxation (23 atoms, 30 k-points, 6 steps): 10 s on 16 vCPUs (AMD EPYC).", "PBE+D3 relaxation (23 atoms, 24 k-points, 6 steps): 26 s on 4 vCPUs (AMD EPYC).", "PBE+D3 single point with band energies, 2 runs (23 atoms, 30 k-points): 17 s (bands at 59 k-points) and 34 s (bands at 79 k-points) on 16 vCPUs.", "s-dftd3, D3 dispersion energies at several volumes (23 atoms): 2 s on 4 vCPUs (AMD EPYC).", "Together these used 24 vCPU-minutes."]}}